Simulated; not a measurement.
{"title": "On α-AlF₃(01-12) at its fivefold site, one Al atom takes 2 py", "sort": "ligand addition", "process": "A model of a step in thermal atomic layer etching. Materials and reagents are varied systematically, so this pair needn't be a known or workable etch.", "surface": "α-AlF₃(01-12) at its fivefold site. The reacting atom is one of the top Al atoms, chosen for its low coordination. It starts with 5 F as neighbours, of which no F is terminal.", "notation": "Each energy is that of its equation's right side less the left, so it's negative where energy is released. What isn't in square brackets is a gas. py is pyridine.", "series": [{"series": "On fluorides and fluorinated surfaces, a metal atom takes 2 py", "what_changes": "the surface", "here": "α-AlF₃(01-12) at its fivefold site"}, {"series": "On surfaces of AlF₃, a metal atom takes 2 py", "what_changes": "the face or the site", "here": "α-AlF₃(01-12) at its fivefold site"}, {"series": "On the fivefold site of the (01-12) face of a trifluoride of corner-sharing octahedra, a metal atom takes 2 py", "what_changes": "the compound", "here": "AlF₃"}, {"series": "On α-AlF₃(01-12) at its fivefold site, one Al atom takes 2 of a neutral base", "what_changes": "the ligand", "here": "py"}, {"series": "On α-AlF₃(01-12) at its fivefold site, one Al atom takes one py after another", "what_changes": "their number", "here": 2}], "method": {"slab": "The slab was cut from the crystal, at r²SCAN+rVV10's lattice, as a stoichiometric and nonpolar one whose ending the learned potential PET-MAD chose. Both its sides were relaxed in r²SCAN+rVV10 before its lowest atoms were held. For this record DFT relaxed all but the 56 held atoms of the slab's 192 (Al₄₈F₁₄₄), in a periodic cell of 13.87 by 13.87 Å at 88° (1.92 nm²) that is 30 Å high.", "dft": "Plane-wave PAW DFT in our DFT code, with a cutoff of 570 eV (around which the plane waves fade out), the Γ point alone, Gaussian smearing of 0.02 eV and a dipole correction. Each gas is one molecule in a box, at the same cutoff. Structures were converged on r²SCAN+rVV10's own forces, to 0.03 eV/Å unless a doubt says otherwise, by our optimiser, in which a learned potential only chooses the next point. Each energy is then a single point with a search for lower electronic states, magnetic ones included. The values in HSE06-D3(BJ), rev-vdW-DF2, RPBE and ωB97M-V are such single points on r²SCAN+rVV10's structures, and not those methods' own minima or saddles. RPBE has no dispersion term, so can put a state that dispersion binds, as it does a large adsorbed molecule, far too high.", "search": "Each changed surface was searched with the potential PET-MAD-S 1.6, learned from r²SCAN without spin, with D3(BJ) added, in 144 to 576 relaxations from random starts, short hot dynamics, ligands placed anew and hops of anions. Only forms in which every ligand is whole and bonded to the reacting atom, and no other metal atom has moved by over 1.6 Å, were counted. Those counts include a deeper search, from new starts and with more moves of anions, for the surface with 2 py on its Al atom and the surface without its Al atom and 3 F. The vacancy was also searched without the limit on moves. More starts were then made from these states' forms and their relatives' (with other ligands, or more or fewer, on this slab or a like one), and most were first relaxed and ranked with a second learned potential. Such a start led DFT to the given form of [the surface without its Al atom and 3 F, with its other metal atoms free to change sites]. This record's counts and times leave out that ranking, and the starts that weren't kept. Molecules' shapes and spins were searched with the learned potential OrbMol-v2. DFT relaxed the lowest one or few of each, and its own lowest is given. A lower form may exist.", "crystal": "The bulk crystal is AlF₃ in the space group R-3c, relaxed in r²SCAN+rVV10, with a 5×5×5 mesh of k-points."}, "known_errors": ["This sort of step hasn't been checked against measurements on surfaces.", "A search with twice the effort and another seed led DFT to a form of one of the changed surfaces over 0.1 eV lower in 11 of 46 repeated cases (by up to 1.33 eV). Those repeats were made without any deeper search. On halides, slabs with 1.5 to 2.1 times the atoms changed 12 cases' energies by 0.076 eV on average (2.1% of their mean size), and by at most 0.22. VASP, on the same structures and where it found the same total moments, changed 26 cases' energies by 0.035 eV on average (1.3% of their mean size), and by at most 0.18. A finer k-mesh changed 24 cases' energies by 0.007 eV on average (0.2% of their mean size), and by at most 0.08.", "With two or more ligands on the atom, one search alone can miss a far lower form. ", "Molecules and crystals passed our check of the changes between like cases, against measured or tabulated enthalpies, which include the vibrations that these energies lack. r²SCAN+rVV10's mean errors, with their shares of the enthalpies' mean size, were 0.17 eV (5%) for 19 sublimations of halides, 0.10 eV (9%) for 13 gaseous dimers and adducts, 0.31 eV (33%) for 9 gas reactions that each exchange two to four F for Cl (half of it from InF₃ alone) and 0.33 eV (35%) for 4 reactions that form gaseous acetylacetonates. In the first two groups its values mostly lie above the enthalpies. On r²SCAN+rVV10's structures the four shares were 4, 8, 50 and 52% in HSE06-D3(BJ); 11, 10, 39 and 46% in rev-vdW-DF2; 43, 42, 41 and 53% in RPBE; 4, 5, 35 and 24% in ωB97M-V.", "Energies are electronic ones, extrapolated to no smearing, with no zero-point, thermal or entropy terms and no spin–orbit coupling. They hold for this slab and coverage, and the slab's size wasn't varied for this case.", "These are differences between minima. No barrier was calculated, nor any decomposition of the ligands, and each gas is the one written molecule, though some would condense or form larger ones."], "values": [{"quantity": "energy to take up the last ligand", "definition": "[the surface with 1 py on its Al atom] + pyridine → [the surface with 2 py on its Al atom]", "eV": {"r²SCAN+rVV10": 0.77, "HSE06-D3(BJ)": 0.79, "rev-vdW-DF2": 0.68, "RPBE": 1.36, "ωB97M-V": 0.75}, "agreement": "The 4 methods with dispersion agree on the sign, and span 0.11 eV, or 14% of r²SCAN+rVV10's value. RPBE, without dispersion, has the same sign as r²SCAN+rVV10."}, {"quantity": "energy for the atom to leave with its ligands", "definition": "[the surface with 2 py on its Al atom] → [the surface without its Al atom and 3 F] + AlF₃(py)₂", "eV": {"r²SCAN+rVV10": 4.29, "HSE06-D3(BJ)": 3.85, "rev-vdW-DF2": 3.49, "RPBE": 0.99, "ωB97M-V": 4.16}, "agreement": "The 4 methods with dispersion agree on the sign, and span 0.80 eV, or 19% of r²SCAN+rVV10's value. RPBE, without dispersion, has the same sign as r²SCAN+rVV10."}, {"quantity": "energy for the atom to leave as its plain halide", "definition": "[the starting surface] → [the surface without its Al atom and 3 F] + AlF₃", "eV": {"r²SCAN+rVV10": 5.7, "HSE06-D3(BJ)": 5.23, "rev-vdW-DF2": 4.76, "RPBE": 3.24, "ωB97M-V": 5.46}, "agreement": "The 4 methods with dispersion agree on the sign, and span 0.94 eV, or 16% of r²SCAN+rVV10's value. RPBE, without dispersion, has the same sign as r²SCAN+rVV10."}, {"quantity": "energy of the whole removal from this site", "definition": "[the starting surface] + 2 pyridine → [the surface without its Al atom and 3 F] + AlF₃(py)₂", "eV": {"r²SCAN+rVV10": 2.79, "HSE06-D3(BJ)": 2.5, "rev-vdW-DF2": 2.16, "RPBE": 1.3, "ωB97M-V": 2.69}, "agreement": "The 4 methods with dispersion agree on the sign, and span 0.63 eV, or 23% of r²SCAN+rVV10's value. RPBE, without dispersion, has the same sign as r²SCAN+rVV10."}, {"quantity": "energy of the vacancy's healing", "definition": "[the surface without its Al atom and 3 F] → [the surface without its Al atom and 3 F, with its other metal atoms free to change sites]", "eV": {"r²SCAN+rVV10": -0.71, "HSE06-D3(BJ)": -0.54, "rev-vdW-DF2": -0.72, "RPBE": -0.78, "ωB97M-V": -0.74}, "agreement": "The 4 methods with dispersion agree on the sign, and span 0.20 eV, or 28% of r²SCAN+rVV10's value. RPBE, without dispersion, has the same sign as r²SCAN+rVV10."}, {"quantity": "energy of the whole removal from the bulk crystal", "definition": "[one Al atom's share of the bulk crystal] + 2 pyridine → AlF₃(py)₂", "eV": {"r²SCAN+rVV10": 0.53, "HSE06-D3(BJ)": 0.4, "rev-vdW-DF2": 0.23, "RPBE": -0.12, "ωB97M-V": 0.48}, "agreement": "The 4 methods with dispersion agree on the sign, and span 0.30 eV, or 57% of r²SCAN+rVV10's value. RPBE, without dispersion, has the opposite sign to r²SCAN+rVV10."}], "notes": ["In the search for the surface with 2 py on its Al atom, the learned potential met a form 2.74 eV below its own lowest, in which a ligand was no longer bonded to the reacting atom, and which DFT didn't calculate. That form was passed over, so the state may be metastable.", "In r²SCAN+rVV10 the last py's uptake costs energy. Only forms that hold it on this Al atom were counted, so that state may be a forced one, whose energy includes the cost of opening the site, or a lower form was missed. The bonds that tie the atom to the surface fall from 5 to 4.", "The energies of leaving and removal are to the vacancy at the atom's own site. Adding the energy of healing gives them once its neighbours have moved."], "states": {"about": "All of these are r²SCAN+rVV10's, unless a key names another method. An atom's number is its place in the cell, and a bonded neighbour is any atom within about 1.3 times the sum of the covalent radii. A slab's gap and edges are those of the whole thin slab at its k-points, surface states and underside included, so they aren't the material's own. Where a molecule has no bound empty level, its LUMO is a state of its box. The dipole is the whole cell's, and is positive where its positive end is on top. Numbers differ from state to state. Positions are those of the reacting atom, its ligands and their bonded neighbours, or of the atoms around a vacancy, with the vacuum along +z.", "each": [{"state": "the starting surface", "formula": "Al₄₈F₁₄₄", "bonded_neighbours_Å": {"Al16": "F102 1.73, F103 1.75, F101 1.76, F100 1.76, F104 1.76"}, "bonds_that_tie_it_to_the_surface_Å": {"Al16": [1.73, 1.75, 1.76, 1.76, 1.76]}, "bader_charges_e": {"Al16": 2.66}, "gap_eV": {"r²SCAN+rVV10": 6.76, "HSE06-D3(BJ)": 8.2}, "band_edges_from_the_vacuum_eV": {"r²SCAN+rVV10": {"highest_filled": -10.18, "lowest_empty": -3.42}, "HSE06-D3(BJ)": {"highest_filled": -11.37, "lowest_empty": -3.17}}, "dipole_e_Å": 0.0, "positions_Å": "Al16 10.92 3.88 14.53; F100 12.66 4.09 14.42; F101 10.80 5.52 15.13; F102 10.51 4.20 12.88; F103 9.29 3.56 15.10; F104 11.20 2.14 14.41"}, {"state": "the surface with 1 py on its Al atom", "formula": "Al₄₈C₅H₅NF₁₄₄", "other_starts_relaxed_by_dft_lie_higher_by_eV": [0.14], "bonded_neighbours_Å": {"Al16": "F103 1.79, F101 1.79, F100 1.80, F104 1.80, F102 1.85, N193 1.99"}, "bonds_that_tie_it_to_the_surface_Å": {"Al16": [1.79, 1.79, 1.8, 1.8, 1.85]}, "ligands'_bonds_to_metal_atoms_Å": ["py: N193–Al16 1.99"], "rise_from_its_starting_place_Å": 0.27, "bader_charges_e": {"Al16": 2.64, "N193": -1.47, "sum over the ligands": 0.08}, "gap_eV": {"r²SCAN+rVV10": 4.72, "HSE06-D3(BJ)": 5.55}, "dipole_e_Å": 1.15}, {"state": "the surface with 2 py on its Al atom", "formula": "Al₄₈C₁₀H₁₀N₂F₁₄₄", "bonded_neighbours_Å": {"Al16": "F103 1.78, F100 1.79, F101 1.86, F104 1.94, N204 2.05, N193 2.12"}, "bonds_that_tie_it_to_the_surface_Å": {"Al16": [1.78, 1.79, 1.86, 1.94]}, "ligands'_bonds_to_metal_atoms_Å": ["py: N193–Al16 2.12", "py: N204–Al16 2.05"], "rise_from_its_starting_place_Å": 1.12, "bader_charges_e": {"Al16": 2.63, "N193": -1.42, "N204": -1.44, "sum over the ligands": 0.12}, "gap_eV": {"r²SCAN+rVV10": 4.39, "HSE06-D3(BJ)": 5.19}, "band_edges_from_the_vacuum_eV": {"r²SCAN+rVV10": {"highest_filled": -7.03, "lowest_empty": -2.64}, "HSE06-D3(BJ)": {"highest_filled": -7.45, "lowest_empty": -2.26}}, "dipole_e_Å": 2.32, "positions_Å": "Al16 10.99 3.87 15.65; F100 12.69 4.06 15.12; F101 10.75 5.55 14.89; F103 9.25 3.62 15.39; F104 11.14 2.18 14.72; N193 10.89 5.18 17.31; C194 9.71 5.61 17.78; C195 9.61 6.43 18.89; C196 10.77 6.84 19.53; C197 11.99 6.40 19.04; C198 12.01 5.57 17.94; H199 8.82 5.27 17.26; H200 8.63 6.75 19.23; H201 10.72 7.49 20.39; H202 12.92 6.69 19.50; H203 12.95 5.18 17.54; N204 11.17 2.68 17.31; C205 10.06 2.44 18.03; C206 10.08 1.76 19.23; C207 11.29 1.28 19.70; C208 12.44 1.52 18.96; C209 12.34 2.23 17.78; H210 9.13 2.81 17.62; H211 9.16 1.59 19.76; H212 11.34 0.72 20.63; H213 13.41 1.17 19.29; H214 13.22 2.47 17.21"}, {"state": "pyridine", "formula": "C₅H₅N", "bader_charges_e": {"N1": -1.24}}, {"state": "the surface without its Al atom and 3 F", "formula": "Al₄₇F₁₄₁", "other_starts_relaxed_by_dft_lie_higher_by_eV": [0.11, 0.18, 0.31], "bonded_neighbours_Å": {"F100": "Al14 1.70", "F101": "Al17 1.64", "Al35": "F176 1.64, F146 1.74, F91 1.78, F103 1.85, F141 1.87", "Al15": "F174 1.64, F98 1.77, F97 1.80, F99 1.82, F137 1.84", "Al17": "F101 1.64, F60 1.76, F114 1.81, F64 1.83, F102 1.83", "Al44": "F179 1.64, F171 1.72, F166 1.77, F167 1.85, F172 1.88", "F99": "Al43 1.78, Al15 1.82", "Al43": "F170 1.73, F168 1.75, F172 1.76, F169 1.77, F99 1.78"}, "gap_eV": {"r²SCAN+rVV10": 6.02, "HSE06-D3(BJ)": 7.42}, "dipole_e_Å": 0.46, "positions_Å": "Al15 11.12 7.30 14.75; Al17 10.87 0.34 14.80; Al35 7.53 3.87 14.70; Al43 14.56 7.33 14.50; Al44 14.53 3.80 14.86; F99 12.89 7.02 15.03; F100 10.51 4.28 12.85; F101 11.01 1.89 15.33"}, {"state": "AlF₃(py)₂", "formula": "AlC₁₀H₁₀N₂F₃", "bonded_neighbours_Å": {"Al1": "F2 1.69, F3 1.69, F4 1.69, N5 2.07, N16 2.07"}, "bader_charges_e": {"Al1": 2.6, "F2": -0.89, "F3": -0.89, "F4": -0.89, "N5": -1.39, "N16": -1.39}, "homo_lumo_gap_eV": {"r²SCAN+rVV10": 5.01, "HSE06-D3(BJ)": 5.8}, "positions_Å": "Al1 8.05 10.78 10.79; F2 8.32 9.63 9.57; F3 6.45 11.01 11.28; F4 9.33 11.65 11.48; N5 7.84 12.26 9.35; C6 7.29 11.96 8.17; C7 7.04 12.93 7.21; C8 7.38 14.25 7.48; C9 7.95 14.55 8.71; C10 8.17 13.53 9.62; H11 7.06 10.92 8.01; H12 6.60 12.64 6.27; H13 7.20 15.02 6.75; H14 8.23 15.56 8.96; H15 8.62 13.70 10.59; N16 8.29 9.32 12.23; C17 9.49 9.09 12.80; C18 9.69 8.06 13.70; C19 8.63 7.24 14.03; C20 7.39 7.48 13.45; C21 7.26 8.53 12.55; H22 10.27 9.78 12.51; H23 10.67 7.92 14.13; H24 8.76 6.43 14.74; H25 6.53 6.86 13.68; H26 6.32 8.77 12.08"}, {"state": "AlF₃", "formula": "AlF₃", "bonded_neighbours_Å": {"Al1": "F4 1.63, F3 1.63, F2 1.63"}, "bader_charges_e": {"Al1": 2.6, "F4": -0.87}}, {"state": "the surface without its Al atom and 3 F, with its other metal atoms free to change sites", "formula": "Al₄₇F₁₄₁", "other_starts_relaxed_by_dft_lie_higher_by_eV": [0.34, 0.46, 0.76, 0.89], "bonded_neighbours_Å": {"Al44": "F101 1.77, F100 1.78, F99 1.81, F91 1.90, F102 1.93, F142 1.97", "F102": "Al17 1.89, Al44 1.93", "F99": "Al44 1.81, Al15 1.90", "F100": "Al44 1.78, Al14 1.80", "F101": "Al44 1.77, Al35 1.84", "Al35": "F177 1.63, F175 1.81, F104 1.82, F178 1.83, F101 1.84", "Al16": "F136 1.76, F149 1.78, F105 1.80, F178 1.82, F104 1.82, F103 1.83", "Al33": "F171 1.63, F148 1.77, F147 1.80, F172 1.81, F166 1.89"}, "gap_eV": {"r²SCAN+rVV10": 6.68, "HSE06-D3(BJ)": 8.1}, "dipole_e_Å": 0.27}]}, "run_times": ["r²SCAN+rVV10 relaxation in our DFT code, with the learned potential PET-MAD choosing the steps, 13 runs (188 to 214 atoms): 57 to 370 s each on 16 vCPUs (AMD EPYC, AMD EPYC 9755, Intel Xeon, Intel Xeon 6975P-C).", "r²SCAN+rVV10 single point in our DFT code, with a search for lower electronic states, 13 runs (188 to 214 atoms): 75 to 378 s each on 16 vCPUs (AMD EPYC, AMD EPYC 9755, Intel Xeon, Intel Xeon 6975P-C).", "search for low forms with the learned potential PET-MAD and D3(BJ), 5 runs (188 to 214 atoms): 3,527 to 7,490 s each on 16 vCPUs (AMD EPYC).", "search for low forms with the learned potential PET-MAD and D3(BJ), 3 runs (188 to 192 atoms): 2,976 to 3,801 s each on 32 vCPUs (AMD EPYC).", "rev-vdW-DF2 single point in our DFT code, with a search for lower electronic states, 5 runs (188 to 214 atoms): 57 to 267 s each on 16 vCPUs (AMD EPYC, AMD EPYC 9755, Intel Xeon).", "RPBE single point in our DFT code, with a search for lower electronic states, 5 runs (188 to 214 atoms): 40 to 171 s each on 16 vCPUs (AMD EPYC, AMD EPYC 9755, Intel Xeon).", "HSE06-D3(BJ) single point in our DFT code, with a search for lower electronic states, 2 runs (188 to 192 atoms): 16 to 24 s each on one H200.", "ωB97M-V single point in our DFT code, with a search for lower electronic states, 2 runs (188 to 192 atoms): 45 to 52 s each on one H200.", "HSE06-D3(BJ) single point in our DFT code, with a search for lower electronic states, 2 runs (203 to 214 atoms): 376 to 1,360 s each on 16 vCPUs (AMD EPYC, Intel Xeon).", "a run of our DFT code that needed more memory, 2 runs (203 to 214 atoms): 1,463 to 2,952 s each on 16 vCPUs (Intel Xeon).", "ωB97M-V single point in our DFT code, with a search for lower electronic states (203 atoms): 718 s on 32 vCPUs (AMD EPYC).", "ωB97M-V single point in our DFT code, with a search for lower electronic states, 2 runs (188 to 214 atoms): 46 to 56 s each on one H100.", "search for a molecule's low forms with the learned potential OrbMol-v2, 3 runs (4 to 26 atoms): 21 to 144 s each on 8 vCPUs (AMD EPYC, Intel Xeon).", "r²SCAN+rVV10 relaxation of a molecule in our DFT code, with the learned potential OrbMol-v2 choosing the steps, 3 runs (4 to 26 atoms): 13 to 208 s each on 16 vCPUs (AMD EPYC).", "r²SCAN+rVV10 single point of a molecule in our DFT code, with a search for lower electronic states, 2 runs (4 to 11 atoms): 29 to 74 s each on 8 vCPUs (AMD EPYC).", "rev-vdW-DF2 single point of a molecule in our DFT code, with a search for lower electronic states, 2 runs (4 to 11 atoms): 18 to 30 s each on 8 vCPUs (AMD EPYC).", "RPBE single point of a molecule in our DFT code, with a search for lower electronic states, 2 runs (4 to 11 atoms): 10 to 16 s each on 8 vCPUs (AMD EPYC).", "HSE06-D3(BJ) single point of a molecule in our DFT code, with a search for lower electronic states, 2 runs (4 to 11 atoms): 20 to 37 s each on 8 vCPUs (AMD EPYC).", "ωB97M-V single point of a molecule in our DFT code, with a search for lower electronic states, 2 runs (4 to 11 atoms): 63 to 92 s each on 8 vCPUs (AMD EPYC).", "r²SCAN+rVV10 single point of a molecule in our DFT code, with a search for lower electronic states (26 atoms): 114 s on 16 vCPUs (AMD EPYC).", "rev-vdW-DF2 single point of a molecule in our DFT code, with a search for lower electronic states (26 atoms): 95 s on 16 vCPUs (Intel Xeon).", "RPBE single point of a molecule in our DFT code, with a search for lower electronic states (26 atoms): 48 s on 16 vCPUs (Intel Xeon).", "HSE06-D3(BJ) single point of a molecule in our DFT code, with a search for lower electronic states (26 atoms): 11 s on one H200.", "ωB97M-V single point of a molecule in our DFT code, with a search for lower electronic states (26 atoms): 22 s on one H200.", "HSE06-D3(BJ) single point in our DFT code, with a search for lower electronic states (188 atoms): 29 s on one H100.", "r²SCAN+rVV10 single point of the bulk crystal in our DFT code, with a search for lower electronic states (8 atoms): 4 s on 16 vCPUs (AMD EPYC).", "rev-vdW-DF2 single point of the bulk crystal in our DFT code, with a search for lower electronic states (8 atoms): 4 s on 16 vCPUs (AMD EPYC).", "RPBE single point of the bulk crystal in our DFT code, with a search for lower electronic states (8 atoms): 3 s on 16 vCPUs (AMD EPYC).", "HSE06-D3(BJ) single point of the bulk crystal in our DFT code, with a search for lower electronic states (8 atoms): 42 s on 16 vCPUs (AMD EPYC).", "ωB97M-V single point of the bulk crystal in our DFT code, with a search for lower electronic states (8 atoms): 23 s on one H200."]}